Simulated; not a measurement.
{"formula": "CuMnO2", "space_group": "C2/m", "property": "core-level shift in X-ray photoemission", "of": {"line": "O 1s", "reference": "IrO₂, in space group 136"}, "method": {"name": "r²SCAN without a U or spin–orbit coupling, with a core electron taken out of one atom in a supercell of 64 atoms, and the valence electrons relaxed (ΔSCF). Our own script subtracts the reference crystal's result", "program": "VASP 6.6.1, with our DFT code and pydefect 0.10.1 for a charged supercell's images", "known_error": "Our only tests on magnets were ten lines of Fe, Co, Ni, NiO, Co₃Sn₂S₂, CuBi₂O₄ and VN (to which r²SCAN gives moments), of which divalent Cu's lay 1.5 eV below the measured one, and the others from 0.7 below to 0.4 above, while in ionic oxides without moments most lines were about 1 eV too high."}, "notes": ["The spins were started in the crystal's antiferromagnetic order, but without its U. The reference, IrO₂, is calculated with no moments allowed, so any shift includes what the moments themselves do.", "The hole leaves the supercell charged. The screening part includes a correction of +0.25 eV for its periodic images, with the electrons' permittivity of 6.8 to 11.4 that our DFT code gives in PBEsol+U.", "Counted from the valence band's top, as the known error's measurements of such crystals are too, a shift tells as much of that top as of the atom's charge. Counted from the Fermi level, as most spectra are, the line would lie higher by up to that top's real distance from the conduction band. The top is r²SCAN's, whose error differs between kinds of state, so a small shift between two crystals with unlike tops may be the functional's.", "A positive shift is a higher binding energy than the reference's. The initial-state part is from the level's depth in the ground state, and the screening part is positive where the hole is screened less well than in the reference. Satellites, vibrations and surfaces are left out.", "The level's depth is from the crystal's own cell, and the screening part from two runs of the supercell with the same settings, with the hole and without. There the hole's atom is a species of its own, and the others may have softer PAW files.", "The reference was calculated at its measured structure.", "The remaining notes are on the crystal's structure and ground state.", "In our tests on oxides, the gap in r²SCAN with a U missed measured ones by 0.5 eV on average, and was about as often too wide as too narrow.", "r²SCAN+U can choose the wrong magnetic order, or give one to a crystal that really has none."], "caution": "The crystal's structure or ground state is in some doubt; see the notes after the results.", "values": {"binding_energy_from_the_valence_band_top_eV": 529.82, "binding_energy_shift_eV": -0.18, "initial_state_part_eV": -0.96, "screening_part_eV": 0.78, "counted_from": "the valence band's top", "reference_counted_from": "the Fermi level"}, "structure": {"cell": {"a": 5.617, "b": 2.895, "c": 5.87, "beta": 103.99}, "sites": [["Cu", "2a", 0, 0, 0], ["Mn", "2d", 0, 0.5, 0.5], ["O", "4i", 0.0937, 0, 0.3197]], "relaxed_in": "r²SCAN+U (U = 1.7 eV on Mn)", "starting_structure": "a calculated one from the Materials Project"}, "ground_state": {"method": "r²SCAN+U", "program": "our DFT code", "energy_above_hull_meV_per_atom": 0, "magnetic_order": "antiferromagnetic"}, "notes_on_the_results": {"notes": ["The remaining notes are on the crystal's structure and ground state.", "In its magnetic order, a distortion strains the crystal by up to 0.3%, which is averaged out in the structure that is given."]}, "run_times": {"this_property": ["Our DFT code, PBEsol+U DFPT permittivity and Born charges with their ground state (8 atoms, 330 k-points, further k-points of its own for the field's response, spin-polarised): 61 s on 16 vCPUs (AMD EPYC).", "pydefect, image-charge correction: 2 s on 4 vCPUs (AMD EPYC).", "Its runs, timed or not, include those on its reference."]}}